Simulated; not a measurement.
{"formula": "SrO2", "space_group": "I4/mmm", "property": "relaxed structure and ground state", "method": {"name": "vdW-DF3-opt2", "program": "VASP 6.6.1", "in_general": "The crystal is relaxed with density functional theory in VASP, a plane-wave PAW code, using vdW-DF3-opt2, a nonlocal van der Waals functional, with spin. DFT starts from a learned potential's guess (PET-MAD or PET-OMat) where that lies near the starting structure, and from the starting structure too where the guess goes far. A few collinear magnetic orders are tried wherever a moment survives, and the relaxation keeps the starting symmetry unless such an order lowers it. All this is at 0 K, for perfectly ordered crystals, without zero-point energy, spin–orbit coupling or a Hubbard U. VASP gives the energies, forces and stresses, and our own optimiser moves the atoms and the cell, with the stress corrected for the finite cutoff."}, "structure": {"cell": {"a": 3.531, "c": 6.666}, "sites": [["Sr", "2a", 0, 0, 0], ["O", "4e", 0, 0, 0.3874]], "relaxed_in": "vdW-DF3-opt2", "starting_structure": "a measured one from the Crystallography Open Database", "before_relaxation": {"space_group": "I4/mmm", "cell": {"a": 3.55, "c": 6.55}, "sites": [["Sr", "2a", 0, 0, 0], ["O", "4e", 0, 0, 0.397]]}}, "values": {"volume_Å3_per_atom": 13.85, "density_g_per_cm3": 4.78, "formation_energy_eV_per_atom": -2.133, "band_gap_eV": 2.97, "least_direct_gap_eV": 2.97, "magnetic_order": "none"}, "measured": ["Measured at an unlisted temperature: a = 3.550 Å and c = 6.550 Å (Zeitschrift für Kristallographie 92, 344, 1935; COD 1010114). Cells that old were often given in kX units, and so may be 0.2% too short. The relaxed volume is 0.7% larger. In the measured cell, the relaxed fractional coordinates put every atom within 0.07 Å of its measured place."], "notes_on_the_results": {"notes": ["Relaxed SrO₂: space group I4/mmm, 3 atoms in the primitive cell, 13.85 Å³ per atom, 4.78 g/cm³", "Neighbours: Sr has 10 O (2 at 2.58 and 8 at 2.61 Å). O has 1 O at 1.50 Å and 5 Sr (1 at 2.58 and 4 at 2.61 Å). The shortest Sr–Sr distance is 3.53 Å.", "Formation energy: −2.133 eV per atom, from fcc Sr (space group Fm-3m) and O₂ molecules.", "Magnetism: no moments survive from a start with parallel spins.", "Band gap (vdW-DF3-opt2): 2.97 eV, direct, at the zone-boundary point k = (0, 0, 1). Here k is in the reciprocal axes of the conventional cell."]}, "run_times": {"this_calculation": ["VASP, vdW-DF3-opt2 single point, 2 runs (3 atoms): 17 s (432 k-points) and 37 s (5×5×5 k-mesh, spin-polarised, light settings) on 16 vCPUs.", "The learned potential PET-OMat, finite-difference Hessian to precondition DFT's relaxation (3 atoms): 12 s on 4 vCPUs (AMD EPYC).", "VASP, vdW-DF3-opt2 relaxation (3 atoms, 5×5×5 k-mesh, 3 steps): 26 s on 16 vCPUs (AMD EPYC).", "VASP, vdW-DF3-opt2 single point with band energies (3 atoms, 200 k-points, bands at 146 k-points): 34 s on 16 vCPUs (Intel Xeon).", "Together these used 31 vCPU-minutes."]}}